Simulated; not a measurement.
{"formula": "C10H16O4S2", "space_group": "P-1", "property": "lattice thermal conductivity", "of": {"temperature_K": 600}, "method": {"name": "the phonons' Boltzmann equation with three-phonon, four-phonon and isotope scattering, and wave-like tunnelling between branches, on forces from r²SCAN+rVV10", "program": "The DFT code, phono3py 4.13 and FourPhonon 1.3, with our own scripts for the force constants", "known_error": "In our tests near 300 K, some in PBEsol, crystals that were too anharmonic for this method or had imaginary modes came out at 0.3 to 4 times the measured value."}, "notes": ["An element's sites are numbered in the order in which the structure lists them.", "Wavevectors q are in the reciprocal axes of the conventional cell.", "The remaining notes are on the crystal's structure and ground state.", "In a crystal of molecules, the gap in r²SCAN+rVV10 was typically 35 to 45% narrower than by G₀W₀ in our tests."], "caution": "Some of these results are doubtful; see the notes after them.", "values": {"conductivity_W_per_m_K": null}, "structure": {"cell": {"a": 5.231, "b": 6.671, "c": 8.869, "alpha": 72.28, "beta": 74.31, "gamma": 84.94}, "sites": [["C", "2i", 0.1317, 0.4504, 0.2368], ["C", "2i", 0.168, 0.5482, 0.6954], ["C", "2i", 0.1623, 0.8939, 0.1501], ["C", "2i", 0.2687, 0.7517, 0.5666], ["C", "2i", 0.2992, 0.8829, 0.2807], ["H", "2i", 0.0529, 0.1008, 0.8047], ["H", "2i", 0.1942, 0.3186, 0.1858], ["H", "2i", 0.2324, 0.4332, 0.3331], ["H", "2i", 0.2098, 0.8885, 0.6116], ["H", "2i", 0.2284, 0.4173, 0.6431], ["H", "2i", 0.2308, 0.0333, 0.0472], ["H", "2i", 0.2646, 0.525, 0.7946], ["H", "2i", 0.4844, 0.7529, 0.5221], ["O", "2i", 0.1545, 0.7769, 0.4293], ["O", "2i", 0.4844, 0.043, 0.7439], ["S", "2i", 0.2636, 0.6752, 0.0643]], "relaxed_in": "r²SCAN+rVV10", "starting_structure": "a measured one from the Crystallography Open Database"}, "ground_state": {"method": "r²SCAN+rVV10", "program": "dft", "energy_above_hull_meV_per_atom": 146, "magnetic_order": "none"}, "notes_on_the_results": {"notes": ["The conductivity isn't settled, since the calculation gives its phonons a mean width of 43.0% of their frequencies, counting none as over 100%, which is too wide for the method, whose limit is 8%. That width may be the method's error, since the crystal has stiff bonds, with phonons up to 3130 cm⁻¹, and where such bonds swing, as in a molecular ion, this method can overstate four-phonon scattering. Without four-phonon scattering, whose calculated rates are unsure once they are so high, the mean width would be 4.6%. The fitted force constants give no imaginary phonon.", "Much of the heat would pass by tunnelling between modes, which this method overestimates in a crystal of weakly bound layers, chains or molecules. The solution itself came to 3.62 W/(m K), as a mean over directions. That and the figures below may be far off, and count as no values. In our tests, crystals that were too anharmonic mostly came out at 0.4 to 0.9 times their measured conductivities, but CuI at 4 times. The force constants were fitted to the forces in 142 randomly displaced supercells, with Born charges found by perturbation theory with r²SCAN.", "By direction, the solution came to 3.66 W/(m K) along a, 3.82 along b and 3.87 along c, and its principal values are 2.79, 3.66 and 4.43. The lowest lies 35° from the normal to a and c. The lowest isn't settled, since much of it is tunnelling between modes, which this method overestimates across weakly bound layers or chains. The middle principal value, 3.66, may be too high, since 99% of it is tunnelling between modes, which this method overestimates across weakly bound chains or molecules.", "The heat capacity is 2.78 MJ/(m³ K). In displacements as large as classical thermal motion's, the cubic forces are 18% of the harmonic ones. The strongest bonds set that figure, which says little of a loosely held atom. Over all the modes, most of which carry little heat, the phonons' widths are on average 43.0% of their frequencies, and would be 4.6% without four-phonon scattering. Four-phonon collisions make 57% of the scattering of those that carry the heat.", "Half of the heat is carried by phonons below 34 cm⁻¹, and nine tenths below 104, in a spectrum that reaches 3130 and whose widest gap runs from 1750 to 3025. Half is carried by free paths of over 1.1 nm, in modes that hold 0.34% of the heat capacity. Half is carried by phonons that are faster than 2.1 km/s, and half by those that live longer than 0.48 ps. These medians follow whichever modes still carry the heat, so more scattering can raise them.", "By frequency, in steps of 100 cm⁻¹ from zero, the shares of the heat are 90, 3, 1, 0, 0, 0, 0, 0, 0 and 0%, with 5% above 1000. By branch, counted from the lowest at each wavevector, the first 6 carry 48, 22, 12, 4, 2 and 1%, and the other 90 together 12%.", "These are the 8 modes with the largest shares of the heat on this mesh of 175 wavevectors, each with its number of equivalent wavevectors, its frequency, speed and lifetime, and their joint share: branch 1 at q = (1/7, 0, 1/5), ×2, 18 cm⁻¹, 2.4 km/s, 2.7 ps, 8.8%; branch 1 at q = (0, 1/5, 0), ×2, 22 cm⁻¹, 2.2 km/s, 1.9 ps, 6.0%; branch 1 at q = (0, 1/5, 1/5), ×2, 20 cm⁻¹, 2.1 km/s, 2.0 ps, 5.4%; branch 1 at q = (1/7, 0, 0), ×2, 17 cm⁻¹, 1.9 km/s, 1.9 ps, 4.2%; branch 2 at q = (0, 1/5, 1/5), ×2, 24 cm⁻¹, 2.0 km/s, 1.4 ps, 3.7%; branch 2 at q = (0, 0, 1/5), ×2, 23 cm⁻¹, 3.1 km/s, 0.77 ps, 3.6%; branch 1 at q = (1/7, 1/5, 1/5), ×2, 25 cm⁻¹, 1.9 km/s, 1.6 ps, 3.4%; branch 2 at q = (1/7, 0, 0), ×2, 27 cm⁻¹, 2.7 km/s, 0.72 ps, 3.1%. The modes nearest Γ also stand for the longer waves that the mesh misses, so their shares, and those of the lowest frequencies, depend on the mesh. The four-phonon rates are sampled at random, so the lifetime and share of a mode that is scattered mostly that way can be far off.", "It would be 7% higher without four-phonon scattering, the same with one isotope of each element, and the same by relaxation times. Tunnelling between modes gives 99% of it, or 3.6 W/(m K), which is left out of the shares of the heat above. In grains of 100 nm, whose walls scatter every phonon, it is 3.62 W/(m K), or 100% as much. That includes 3.6 W/(m K) of tunnelling, which was calculated again with the walls' scattering added to the modes' widths. Of the heat in those grains, tunnelling aside, half is carried below 35 cm⁻¹ and nine tenths below 106, and the lowest three branches carry 81%. Tunnelling isn't calculated again for the mean values without four-phonon scattering and with one isotope of each element, but is held at 3.6 W/(m K).", "By the fitted force constants, the lowest optical mode at Γ is 68 cm⁻¹, with 42% of its kinetic energy on C (16% on C1 and 11% on C4), 29% on S and 20% on O (12% on O1); and the lowest mode of the waves that double the cell, at q = (0, 1/2, 1/2), is 33 cm⁻¹, with 47% of its kinetic energy on C (11% on C3), 24% on O (13% on O1 and 11% on O2) and 22% on S. Under 40 cm⁻¹ the fit can be off by tens of cm⁻¹, and can hide a weak instability. A mode can be low because its atoms are heavy, so these shares needn't show which atom is held most loosely.", "At 600 K its phonons are strongly damped. Heat then also shifts their frequencies, which is left out, and can change the value by a third or more. The widths and the four-phonon share may be too high, and the conductivity too low, since the crystal has stiff bonds, with phonons up to 3130 cm⁻¹, and where such bonds swing, as in a molecular ion, this method can overstate four-phonon scattering. Hydrogen's zero-point motion is large, and its effect on the force constants is left out. In our test, r²SCAN gave LiH 1.5 times its measured conductivity, and NaH 3 times a pressed pellet's.", "In its harmonic spectrum, by frozen waves, a mode at Γ or on the zone's boundary is too soft, beside the calculation's noise, to be sure of its frequency or that it's real.", "The remaining notes are on the crystal's structure and ground state.", "Its volume ends 6% smaller than in the measured structure from which it began. The calculation leaves out thermal and zero-point expansion."]}, "run_times": {"this_property": ["Drawing of randomly displaced supercells: 8 s on 4 vCPUs (AMD EPYC).", "r²SCAN+rVV10 single point, 146 runs: from 4 s to 24 s (both of those: 160 atoms, 2 k-points) on 16 vCPUs, summing to 19 min.", "r²SCAN DFPT permittivity and Born charges with their ground state (32 atoms, 36 k-points, further k-points of its own for the field's response): 12 s on 16 vCPUs (AMD EPYC).", "phono3py and FourPhonon, phonon Boltzmann transport with three-phonon scattering and randomly sampled four-phonon processes, after a fit of force constants to given forces (32 atoms, 175 three-phonon q-points): 34 min on 32 vCPUs (AMD EPYC).", "Together these used 23 vCPU-hours."]}}